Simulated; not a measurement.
{"formula": "NbMnRu2", "space_group": "P4/mmm", "property": "relaxed structure and formation energy", "method": {"name": "r²SCAN", "program": "dft", "known_error": "On magnetic metals in our tests, it missed measured formation enthalpies by 0.08 eV per atom and volumes by 2% on average. Its competing phases and elements may have used any of our builds. Put on one zero, their energies agreed within 0.13 meV per atom in nine of ten, but about one magnetic run in fifty ended in another state."}, "notes": ["A learned potential took the relaxation's first steps, and DFT finished it. No distortion of lower symmetry was looked for, except any that an order of spins or orbitals brings, so the crystal may be unstable against one.", "The hull is built from a list of measured and predicted phases of these elements, in the same method. Most of those were relaxed by a learned potential and then loosely by DFT, which in a few left the potential's cell as it was.", "In our tests the cohesive energies of 22 transition metals missed by 0.4 eV per atom on average, and a compound carries its elements' errors in proportion.", "The states at the Fermi level are averaged over about 0.1 eV.", "The formation energy is relative to bcc Nb, antiferromagnetic δ-Mn (lower in r²SCAN than its usual form) and hcp Ru.", "A non-collinear magnetic order, of which none was calculated, may be lower.", "r²SCAN can give a metal moments that are too large, or that the real one lacks, and can choose the wrong order."], "values": {"formation_energy_eV_per_atom": -0.292, "energy_above_hull_meV_per_atom": 20, "cohesive_energy_eV_per_atom": 5.86, "band_gap_eV": 0.0, "states_at_fermi_level_per_eV_per_atom": 0.36, "unenhanced_sommerfeld_coefficient_mJ_per_K2_per_mol_of_atoms": 0.85, "density_g_per_cm3": 9.77, "volume_Å3_per_atom": 14.87, "magnetic_order": "antiferromagnetic", "kind_of_order_is_decided_in_this_method": true, "net_moment_μB_per_formula_unit": 0.0, "dimensions_of_bonding": 3, "is_polar": false, "nearest_neighbours_Å": {"Mn–Ru": 2.68, "Nb–Ru": 2.69}, "neighbours": {"Nb": "8 Ru at 2.69 Å, 2 Mn at 3.02 Å and 4 Nb at 3.14 Å", "Mn": "8 Ru at 2.68 Å, 2 Nb at 3.02 Å and 4 Mn at 3.14 Å", "Ru": "4 Mn at 2.68 Å, 4 Nb at 2.69 Å and 6 Ru (1 at 3.00, 1 at 3.04 and 4 at 3.14 Å)"}, "lowest_mixture_of_other_formulas": [{"formula": "Nb3Ru5", "space_group": "Pbam", "share_of_atoms": 0.667, "formation_energy_eV_per_atom": -0.292, "structure_is_from": "our own calculations"}, {"formula": "Mn3Ru", "space_group": "P4/mmm", "share_of_atoms": 0.333, "formation_energy_eV_per_atom": -0.151, "structure_is_from": "our own calculations"}], "energy_above_that_mixture_meV_per_atom": -47}, "structure": {"cell": {"a": 3.138, "c": 6.041}, "sites": [["Nb", "1a", 0, 0, 0], ["Mn", "1b", 0, 0, 0.5], ["Ru", "2h", 0.5, 0.5, 0.2514]], "relaxed_in": "r²SCAN", "before_relaxation": {"source": "a calculated one from the Open Quantum Materials Database", "space_group": "P4/mmm", "cell": {"a": 3.15, "c": 6}, "sites": [["Nb", "1a", 0, 0, 0], ["Mn", "1b", 0, 0, 0.5], ["Ru", "2h", 0.5, 0.5, 0.2588]]}}, "notes_on_the_results": {"notes": ["The crystal lies 20 meV per atom above another structure of this formula, one from the Materials Project in space group Fm-3m. That structure has a formation energy of −0.312 eV per atom and 14.8 Å³ per atom, and is listed with 4 atoms in its primitive cell. On its own mesh of k-points, that structure's gap is zero in r²SCAN."]}, "run_times": {"relaxation_and_ground_state": ["The learned potential PET-OMat, first guess at the structure, which DFT may not use (4 atoms): 10 s on 4 vCPUs (Intel Xeon).", "r²SCAN single point, 8 runs (spin-polarised): from 6 s (4 atoms, 150 k-points) to 28 s (8 atoms, 726 k-points) on 4 vCPUs (AMD EPYC), summing to 1.8 min.", "r²SCAN single point, 3 runs (16 atoms, spin-polarised): from 11 s (128 k-points, light settings) to 28 s (384 k-points) on 16 vCPUs (AMD EPYC), summing to 50 s.", "r²SCAN relaxation (4 atoms, 648 k-points, spin-polarised, 6 steps): 16 s on 4 vCPUs (AMD EPYC).", "r²SCAN relaxation, 5 runs (spin-polarised): from 7 s (8 atoms, 324 k-points, 5 steps) to 37 s (16 atoms, 384 k-points, 4 steps) on 16 vCPUs, summing to 93 s.", "r²SCAN single point with band energies (16 atoms, 384 k-points, bands at 164 k-points, spin-polarised): 95 s on 16 vCPUs (Intel Xeon).", "Together these used 72 vCPU-minutes."]}}